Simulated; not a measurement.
{"formula": "Tl3Zn2NiF9", "space_group": "P-3m1", "property": "magnetic ground state among collinear orders", "method": {"name": "r²SCAN+U (U = 2.4 eV on Ni)", "program": "dft", "known_error": "On oxides and halides with a U in our tests, it told rightly whether a magnet has a net moment or is an antiferromagnet in 158 of 184, missed measured ordered moments by 0.3 μB on average, and gave an order to 10 of 11 that really have none. Its competing phases and elements may have used any of our builds. Put on one zero, their energies agreed within 0.13 meV per atom in nine of ten, but about one magnetic run in fifty ended in another state."}, "notes": ["The moments are spins alone, and a site's is that within a sphere whose radius is about 0.4 of its atom's shortest bond.", "The values with spin–orbit coupling rest on a further run, with no atom moved and the spins started along c. All the others leave it out.", "In our tests on five chlorides and bromides, the gap in r²SCAN with a U was up to 1.5 eV too narrow. We have tested no fluoride, whose gap may be several eV too narrow.", "The nearest spins form triangles, whose three spins can't all be opposed. So a non-collinear order, which this search leaves out, may be lower."], "caution": "Some of these results are doubtful; see the notes after them.", "structure": {"cell": {"a": 5.813, "c": 7.12}, "sites": [["Tl", "1a", 0, 0, 0], ["Tl", "2d", "1/3", "2/3", 0.334], ["Zn", "2d", "1/3", "2/3", 0.8325], ["Ni", "1b", 0, 0, 0.5], ["F", "3e", 0.5, 0, 0], ["F", "6i", 0.1659, 0.8341, 0.6655]], "relaxed_in": "r²SCAN+U (U = 2.4 eV on Ni)", "starting_structure": "a calculated one from the Alexandria database"}, "values": {"magnetic_order": "antiferromagnetic", "kind_of_order_is_decided_in_this_method": true, "net_moment_μB_per_formula_unit": 0.0, "site_moments_μB": {"Ni": [1.76, -1.76]}, "with_spin_orbit": {"sizes_of_spin_moments_μB": {"Ni": 1.76}}, "without_it_on_the_same_k_points": {"sizes_of_spin_moments_μB": {"Ni": 1.76}}, "list_of_orders": [{"order": "the ground state's order (spins opposed in 2/3 of the Ni–Ni pairs at 5.81 Å and all at 7.12 Å)", "energy_meV_per_magnetic_atom": -1.7}, {"order": "spins opposed in 2/3 of the Ni–Ni pairs at 5.81 Å and none at 7.12 Å", "energy_meV_per_magnetic_atom": -1.6}, {"order": "spins opposed in none of the Ni–Ni pairs at 5.81 Å and all at 7.12 Å", "energy_meV_per_magnetic_atom": -0.1}, {"order": "parallel spins", "energy_meV_per_magnetic_atom": 0}]}, "ground_state": {"method": "r²SCAN+U", "program": "dft", "energy_above_hull_meV_per_atom": 1}, "notes_on_the_results": {"notes": ["By their coarse meshes of k-points, the list's energies can be several meV off.", "Spins are opposed in 2/3 of the Ni–Ni pairs at 5.81 Å and in all at 7.12 Å. The spins form alternating (011) layers, 4.1 Å apart.", "This is the lowest state found from five collinear starts. The list's distances and energies, per Ni, are from rougher runs with fewer k-points, on the structure relaxed from parallel spins. With the full k-points, and relaxed only where that promised a gain, this state lies 1.6 meV per Ni below parallel spins. Relaxing this order promised next to no gain, so its structure is the one to which the parallel start relaxed. The list leaves out the state without moments, which lies at +2960."]}}